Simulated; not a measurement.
{"formula": "SrAu6Zn", "space_group": "P4/mmm", "property": "Bader charges", "method": {"name": "r²SCAN, with Bader's analysis of the density", "program": "our DFT code", "known_error": "In our tests on over 100 crystals, our DFT code's and VASP's mean charges of an element differed by 0.01 e in the median, and by about 0.3 e at most, in perchlorates, where our DFT code's match a calculation with all the electrons."}, "notes": ["Sites are numbered by element in the order of the structure's list, and are given only where an element's atoms differ by 0.05 e or more.", "A Bader charge is not an oxidation state: in a salt it's usually smaller, and in an alloy it also counts how the atoms share the space.", "Our own script averages the atoms' charges, and gives any maximum of the density on a bond between two like atoms of a non-metal or metalloid to those atoms.", "Electrons between the atoms, as in an electride, count as an atom's unless the density has a maximum there.", "The values leave out spin–orbit coupling."], "values": {"mean_charges_e": {"Sr": 1.47, "Au": -0.35, "Zn": 0.65}, "charges_of_unlike_sites_e": {"Au1": -0.55, "Au2": -0.25}, "mean_basin_volumes_Å3": {"Sr": 18.2, "Au": 22.8, "Zn": 11.1}}, "structure": {"cell": {"a": 4.095, "c": 9.914}, "sites": [["Sr", "1a", 0, 0, 0], ["Au", "2h", 0.5, 0.5, 0.1352], ["Au", "4i", 0, 0.5, 0.3344], ["Zn", "1b", 0, 0, 0.5]], "relaxed_in": "r²SCAN", "starting_structure": "a calculated one from the Alexandria database"}, "ground_state": {"method": "r²SCAN", "program": "our DFT code", "energy_above_hull_meV_per_atom": 75, "magnetic_order": "none"}, "run_times": {"this_property": ["Our DFT code, r²SCAN single point with Bader charges (8 atoms, 576 k-points): 25 s on 4 vCPUs (AMD EPYC)."]}}